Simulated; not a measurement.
{"material": "amorphous SiO₂/largely crystalline HfO₂ with an oxide layer of 75% Al and 25% Hg", "family": "dipole layers between amorphous silica and largely crystalline hafnia", "design": {"dopant": "Al", "codopant": "Hg", "share": 25}, "added_cations_1e14_per_cm2": {"Al": 5.44, "Hg": 1.81}, "method": "Learned potentials made this structure. NEP89 quenched the two films, and PET-MAD relaxed them, and then, with every mass set to 25 u, melted the middle of the stack at 5000 K, held it at 3200 K for 4.5 ps, cooled it to 1400 K in 9 ps and then to 100 K, and relaxed it. r²SCAN at 500 eV (PAW, Γ point, dipole correction) then relaxed it for up to 12 steps, towards 0.12 eV/Å. Atoms tagged 0 stayed where the potentials put them, and those tagged 2 moved as one body. The undoped stacks' and crystalline oxides' values were calculated beforehand in the DFT code, with the same PAW files. A threshold shift is the vacuum step of a blank, which is the same stack with a layer of HfO₂, less this stack's.", "check_against_measurements": "This method missed its check: for six elements, differences between mean shifts were 0.32 V off, where 0.25 was allowed and predicting no change gives 0.44. That supports a large change's direction, and not its size. The other quantities are unchecked. Measured with Al alone, in other stacks: +40 mV for each 10¹⁴/cm² (Suarez-Segovia et al., IEEE Electron Device Letters), and +0.12 V for 0.56 nm of its oxide (Zheng et al., IEEE Transactions on Electron Devices, 2022). No measured shift was compared for Hg.", "limits": "There is no silicon channel, gate metal or fixed charge, and the layer was put at the interface by hand. The potentials have no explicit long-range electrostatics. PET-MAD's energies favour large dipoles more than r²SCAN's do, so it probably exaggerates differences between layers. The slab's free faces can set its gap. The melt's height is fixed by an assumed volume for each oxide, which the added thickness mostly repeats.", "note": "This is one small glass. Its step scatters from glass to glass by 0.6 to 1.2 V, depending on the layer, so only the mean of many is a prediction. A state's shares are as the DFT code divides it among the atoms, and another division would give other shares.", "zero_of_the_shifts": "The blank only adds HfO₂ to HfO₂, which should shift nothing, yet its vacuum step lies 0.26 ± 0.05 V from that of the stack with no layer, for an unknown cause. So the zero of these shifts is unsure by about that much, and those from the blank were mostly more negative than the measured ones.", "threshold_shift_of_all_cells_V": {"mean": -0.363, "standard_error": 0.088, "cells": 101, "mean_from_the_stack_with_no_layer": -0.082}, "r2SCAN": {"vacuum_step_hafnia_less_silica_eV": -1.757, "slab_gap_eV": 3.314, "highest_filled_state_shares": {"O": 0.94, "Si": 0.0, "Hf": 0.0, "Al": 0.04, "Hg": 0.01}, "lowest_empty_state_shares": {"O": 0.52, "Si": 0.03, "Hf": 0.03, "Al": 0.04, "Hg": 0.38}, "threshold_shift_V": 0.702, "largest_force_left_eV_per_angstrom": 0.078, "dopants": {"Al": {"effective_coordination_number": 3.96, "oxygen_bond_angstrom": 1.785, "share_of_its_oxygens_on_Si": 0.47, "share_of_its_oxygens_on_Hf": 0.35}, "Hg": {"effective_coordination_number": 2.37, "oxygen_bond_angstrom": 2.122, "share_of_its_oxygens_on_Si": 0.4, "share_of_its_oxygens_on_Hf": 0.4}}, "Si_O_Si_bridges": 45, "oxygens_on_one_Si": 8, "O_O_bonds": 0}, "structure_from_the_learned_potentials": {"cell_angstrom": [10.5, 10.5, 28.0], "elements": "O Si O O O Si Si Si Si O O Si O O Si O O Si O O O Si O O O O O Si Si Si O O O O O Si O Si O Si O O O Si Si O O O Si Si O O Si O Si O O O O O O Si O O Si O O O O O O Si Hf O O Hf O Hf O Hf O O Hf O Hf O O O O O Hf Hf Hf O O Hf O O O Hf O Hf O Hf O O O O Hf Hf Hf Hf O Hf O O O Hf O O O O O Hf O Hf O O O O Hf O O O O Hf O O O O O Hf O O Al O Al O Al O Hg O O O Hg O O O O Al O Al Al", "tags": "0001011010000111101011011110001101000101110000011001111010000110010101112222112111222211111122212211222211112211122221122121221111122111212222111111111111111111111", "positions_angstrom": [[9.705, 2.914, 5.416], [5.353, 4.503, 6.827], [2.316, 9.972, 5.941], [3.27, 5.988, 11.75], [0.91, 6.389, 7.757], [10.022, 6.857, 11.697], [3.216, 0.156, 12.957], [0.956, 6.766, 6.158], [1.787, 8.695, 11.145], [6.154, 0.969, 8.023], [7.594, 1.298, 5.855], [10.492, 2.656, 8.567], [0.578, 3.699, 7.471], [6.661, 8.407, 9.844], [3.788, 2.583, 10.968], [1.935, 7.554, 10.023], [1.734, 10.13, 10.413], [9.18, 1.547, 6.193], [5.439, 10.411, 10.384], [6.654, 5.392, 6.448], [9.349, 3.916, 12.486], [0.296, 0.549, 13.976], [1.204, 1.643, 8.945], [10.216, 0.071, 12.541], [9.569, 6.458, 13.227], [4.905, 3.869, 10.82], [7.274, 3.636, 10.788], [7.882, 5.614, 7.453], [3.874, 9.891, 6.478], [2.011, 6.292, 8.943], [0.385, 8.212, 11.835], [6.269, 5.954, 10.282], [5.508, 2.968, 6.31], [3.735, 7.428, 14.311], [10.183, 0.298, 5.844], [0.75, 9.684, 6.407], [4.953, 0.424, 5.775], [7.481, 7.074, 9.705], [9.308, 1.839, 7.792], [1.966, 4.944, 11.411], [9.71, 0.034, 9.967], [2.447, 3.341, 11.472], [0.666, 5.363, 5.335], [6.073, 1.426, 6.457], [3.725, 6.947, 6.64], [9.153, 5.271, 6.609], [5.13, 4.514, 8.448], [2.171, 4.923, 9.706], [8.789, 3.204, 11.171], [10.303, 4.247, 6.15], [4.221, 5.457, 6.183], [9.855, 3.248, 9.931], [0.704, 0.142, 9.319], [7.797, 9.764, 11.71], [6.322, 4.325, 9.643], [3.804, 10.355, 8.042], [8.454, 1.684, 11.601], [2.442, 7.147, 5.704], [4.506, 8.368, 6.403], [0.769, 9.697, 8.04], [0.193, 8.203, 5.941], [6.342, 9.298, 11.149], [5.65, 8.456, 12.319], [7.91, 7.113, 8.104], [4.909, 0.551, 8.992], [3.874, 1.372, 12.088], [7.689, 4.542, 8.675], [4.096, 1.868, 9.551], [3.37, 6.848, 8.236], [10.142, 1.942, 14.442], [8.743, 6.963, 10.695], [9.068, 0.224, 11.446], [1.631, 6.244, 22.227], [1.623, 2.242, 20.659], [1.631, 4.767, 20.843], [5.129, 0.99, 22.239], [1.355, 0.537, 17.453], [3.253, 10.019, 17.457], [3.381, 5.093, 22.659], [1.724, 2.133, 18.58], [0.432, 5.627, 11.2], [8.542, 3.214, 17.019], [6.879, 3.653, 21.133], [6.881, 10.342, 22.665], [1.628, 0.987, 22.239], [8.627, 10.02, 20.845], [6.849, 3.344, 19.026], [10.463, 6.048, 18.811], [3.336, 8.66, 19.05], [5.193, 5.348, 13.168], [7.053, 4.626, 17.23], [5.051, 2.136, 18.441], [8.63, 6.243, 22.23], [5.126, 7.491, 20.651], [1.629, 10.022, 20.837], [10.396, 4.582, 17.117], [3.378, 2.284, 22.613], [8.624, 2.243, 20.653], [10.408, 8.598, 18.908], [10.459, 9.605, 16.959], [6.882, 7.533, 22.607], [8.629, 0.992, 22.237], [5.13, 10.018, 20.85], [3.379, 3.651, 21.137], [10.352, 3.036, 18.917], [6.472, 8.329, 15.126], [4.318, 1.128, 16.566], [8.721, 5.782, 17.125], [6.879, 8.905, 21.135], [10.378, 8.908, 21.123], [7.097, 9.729, 16.981], [3.218, 4.611, 17.032], [6.998, 8.67, 18.972], [5.13, 6.238, 22.234], [3.373, 7.536, 22.604], [10.372, 2.287, 22.615], [8.625, 7.493, 20.644], [1.662, 7.187, 18.464], [3.329, 3.459, 18.956], [10.38, 5.098, 22.657], [5.129, 4.767, 20.844], [6.658, 6.209, 18.443], [10.38, 7.538, 22.594], [5.171, 7.553, 18.586], [5.126, 2.239, 20.654], [3.378, 8.904, 21.129], [6.758, 5.063, 15.36], [3.442, 0.885, 18.92], [1.669, 5.051, 13.192], [6.626, 0.88, 18.286], [8.715, 7.209, 18.53], [10.381, 10.343, 22.655], [6.88, 5.092, 22.658], [8.702, 8.417, 16.861], [5.083, 9.038, 17.188], [8.422, 1.979, 18.553], [3.375, 10.341, 22.658], [3.662, 6.234, 18.232], [8.629, 4.77, 20.842], [1.632, 7.492, 20.641], [6.876, 2.284, 22.608], [10.378, 3.655, 21.138], [8.986, 0.366, 17.552], [1.79, 8.576, 16.985], [4.942, 5.534, 11.505], [5.834, 2.606, 14.33], [10.416, 4.806, 13.569], [2.889, 9.193, 12.267], [5.059, 8.473, 14.005], [3.752, 4.709, 15.091], [8.101, 2.296, 14.452], [1.57, 5.827, 16.922], [10.17, 4.624, 15.228], [1.668, 3.303, 16.974], [7.991, 7.243, 14.347], [1.928, 0.685, 13.775], [4.436, 10.301, 14.067], [10.485, 9.86, 15.024], [6.86, 0.474, 15.493], [3.328, 5.864, 13.716], [5.145, 3.701, 17.108], [5.292, 1.094, 15.081], [5.437, 4.315, 14.553]]}, "structure_after_r2SCAN": {"cell_angstrom": [10.5, 10.5, 28.0], "elements": "O Si O O O Si Si Si Si O O Si O O Si O O Si O O O Si O O O O O Si Si Si O O O O O Si O Si O Si O O O Si Si O O O Si Si O O Si O Si O O O O O O Si O O Si O O O O O O Si Hf O O Hf O Hf O Hf O O Hf O Hf O O O O O Hf Hf Hf O O Hf O O O Hf O Hf O Hf O O O O Hf Hf Hf Hf O Hf O O O Hf O O O O O Hf O Hf O O O O Hf O O O O Hf O O O O O Hf O O Al O Al O Al O Hg O O O Hg O O O O Al O Al Al", "tags": "0001011010000111101011011110001101000101110000011001111010000110010101112222112111222211111122212211222211112211122221122121221111122111212222111111111111111111111", "positions_angstrom": [[9.705, 2.914, 5.416], [5.353, 4.503, 6.827], [2.316, 9.972, 5.941], [3.294, 5.954, 11.763], [0.91, 6.389, 7.757], [10.032, 6.823, 11.705], [3.222, 0.118, 12.957], [0.956, 6.766, 6.158], [1.789, 8.676, 11.149], [6.154, 0.969, 8.023], [7.594, 1.298, 5.855], [10.492, 2.656, 8.567], [0.578, 3.699, 7.471], [6.669, 8.386, 9.834], [3.8, 2.565, 10.976], [1.932, 7.54, 10.028], [1.73, 10.114, 10.421], [9.18, 1.547, 6.193], [5.424, 10.38, 10.376], [6.654, 5.392, 6.448], [9.364, 3.855, 12.498], [0.296, 0.455, 14.002], [1.204, 1.643, 8.945], [10.17, 0.002, 12.579], [9.579, 6.402, 13.231], [4.916, 3.85, 10.825], [7.285, 3.612, 10.782], [7.882, 5.614, 7.453], [3.874, 9.891, 6.478], [2.011, 6.292, 8.943], [0.392, 8.178, 11.845], [6.279, 5.934, 10.299], [5.508, 2.968, 6.31], [3.733, 7.346, 14.311], [10.183, 0.298, 5.844], [0.75, 9.684, 6.407], [4.953, 0.424, 5.775], [7.491, 7.054, 9.707], [9.308, 1.839, 7.792], [1.985, 4.924, 11.412], [9.72, 0.004, 9.983], [2.453, 3.317, 11.456], [0.666, 5.363, 5.335], [6.073, 1.426, 6.457], [3.725, 6.947, 6.64], [9.153, 5.271, 6.609], [5.13, 4.514, 8.448], [2.167, 4.922, 9.706], [8.794, 3.172, 11.171], [10.303, 4.247, 6.15], [4.221, 5.457, 6.183], [9.858, 3.243, 9.932], [0.707, 0.137, 9.323], [7.772, 9.737, 11.713], [6.324, 4.312, 9.642], [3.804, 10.355, 8.042], [8.459, 1.65, 11.587], [2.442, 7.147, 5.704], [4.506, 8.368, 6.403], [0.769, 9.697, 8.04], [0.193, 8.203, 5.941], [6.326, 9.264, 11.137], [5.634, 8.389, 12.289], [7.91, 7.113, 8.104], [4.909, 0.551, 8.992], [3.877, 1.349, 12.101], [7.689, 4.542, 8.675], [4.103, 1.861, 9.556], [3.37, 6.848, 8.236], [10.131, 1.83, 14.501], [8.748, 6.934, 10.709], [9.056, 0.185, 11.454], [1.676, 6.025, 22.255], [1.668, 2.023, 20.687], [1.676, 4.548, 20.872], [5.174, 0.771, 22.268], [1.382, 0.345, 17.519], [3.287, 9.838, 17.495], [3.426, 4.875, 22.688], [1.761, 1.955, 18.603], [0.442, 5.591, 11.225], [8.584, 3.032, 17.026], [6.924, 3.434, 21.161], [6.926, 10.123, 22.694], [1.673, 0.768, 22.267], [8.672, 9.802, 20.873], [6.894, 3.16, 19.045], [10.51, 5.869, 18.824], [3.37, 8.47, 19.076], [5.2, 5.244, 13.189], [7.093, 4.448, 17.229], [5.094, 1.955, 18.463], [8.675, 6.024, 22.258], [5.171, 7.272, 20.68], [1.674, 9.803, 20.866], [10.442, 4.42, 17.113], [3.423, 2.065, 22.642], [8.67, 2.025, 20.682], [10.448, 8.411, 18.93], [10.493, 9.429, 16.975], [6.927, 7.314, 22.635], [8.674, 0.773, 22.266], [5.175, 9.799, 20.879], [3.424, 3.433, 21.166], [10.393, 2.852, 18.95], [6.459, 8.207, 15.087], [4.351, 0.957, 16.597], [8.76, 5.597, 17.167], [6.924, 8.686, 21.163], [10.424, 8.689, 21.152], [7.129, 9.572, 17.008], [3.263, 4.434, 17.06], [7.041, 8.479, 19.001], [5.175, 6.019, 22.263], [3.418, 7.317, 22.633], [10.417, 2.069, 22.644], [8.67, 7.274, 20.673], [1.704, 7.003, 18.487], [3.372, 3.272, 18.979], [10.426, 4.88, 22.686], [5.174, 4.548, 20.872], [6.683, 6.032, 18.432], [10.425, 7.32, 22.623], [5.209, 7.368, 18.616], [5.171, 2.021, 20.682], [3.423, 8.685, 21.158], [6.781, 4.92, 15.376], [3.488, 0.702, 18.95], [1.694, 4.995, 13.201], [6.67, 0.708, 18.308], [8.75, 7.036, 18.548], [10.426, 10.125, 22.683], [6.925, 4.873, 22.686], [8.732, 8.241, 16.867], [5.124, 8.863, 17.227], [8.472, 1.812, 18.569], [3.42, 10.123, 22.686], [3.707, 6.044, 18.262], [8.674, 4.552, 20.87], [1.677, 7.274, 20.669], [6.921, 2.066, 22.637], [10.423, 3.436, 21.167], [9.027, 0.178, 17.607], [1.825, 8.397, 17.011], [4.966, 5.507, 11.53], [5.857, 2.478, 14.357], [10.432, 4.755, 13.567], [2.904, 9.159, 12.259], [5.044, 8.39, 13.976], [3.775, 4.598, 15.11], [8.099, 2.191, 14.452], [1.622, 5.653, 16.944], [10.226, 4.533, 15.228], [1.714, 3.125, 16.999], [7.98, 7.178, 14.283], [1.922, 0.628, 13.766], [4.446, 10.223, 14.054], [10.544, 9.749, 15.049], [6.877, 0.32, 15.531], [3.34, 5.773, 13.739], [5.182, 3.522, 17.124], [5.32, 0.96, 15.108], [5.453, 4.193, 14.561]]}, "run_times": ["melt and quench of 2 cells with the learned potential PET-MAD, 64 runs (163 atoms): 2,232 to 5,127 s each on 4 vCPUs (AMD EPYC, Intel Xeon).", "r²SCAN relaxation, 123 runs (163 atoms): 96 to 1,731 s each on 16 vCPUs (AMD EPYC, Intel Xeon).", "HSE06 single point, 3 runs (163 atoms): 412 to 767 s each on 16 vCPUs (AMD EPYC, Intel Xeon)."]}